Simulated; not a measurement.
{"material": "amorphous SiO₂/largely crystalline HfO₂ with an oxide layer of Mo", "family": "dipole layers between amorphous silica and largely crystalline hafnia", "design": {"dopant": "Mo", "codopant": null, "share": 50}, "added_cations_1e14_per_cm2": {"Mo": 7.26}, "method": "Learned potentials made this structure. NEP89 quenched the two films, and PET-MAD relaxed them, and then, with every mass set to 25 u, melted the middle of the stack at 5000 K, held it at 3200 K for 4.5 ps, cooled it to 1400 K in 9 ps and then to 100 K, and relaxed it. r²SCAN at 500 eV (PAW, Γ point, dipole correction) then relaxed it for up to 12 steps, towards 0.12 eV/Å. Atoms tagged 0 stayed where the potentials put them, and those tagged 2 moved as one body. The undoped stacks' and crystalline oxides' values were calculated beforehand in the DFT code, with the same PAW files. A threshold shift is the vacuum step of a blank, which is the same stack with a layer of HfO₂, less this stack's.", "check_against_measurements": "This method missed its check: for six elements, differences between mean shifts were 0.32 V off, where 0.25 was allowed and predicting no change gives 0.44. That supports a large change's direction, and not its size. The other quantities are unchecked. No measured shift was compared for Mo.", "limits": "There is no silicon channel, gate metal or fixed charge, and the layer was put at the interface by hand. The potentials have no explicit long-range electrostatics. PET-MAD's energies favour large dipoles more than r²SCAN's do, so it probably exaggerates differences between layers. The slab's free faces can set its gap. The melt's height is fixed by an assumed volume for each oxide, which the added thickness mostly repeats.", "note": "This is one small glass. Its step scatters from glass to glass by 0.6 to 1.2 V, depending on the layer, so only the mean of many is a prediction. A state's shares are as the DFT code divides it among the atoms, and another division would give other shares.", "zero_of_the_shifts": "The blank only adds HfO₂ to HfO₂, which should shift nothing, yet its vacuum step lies 0.26 ± 0.05 V from that of the stack with no layer, for an unknown cause. So the zero of these shifts is unsure by about that much, and those from the blank were mostly more negative than the measured ones. This layer's mean shift is negative from the blank and positive from the stack with no layer, so the calculation doesn't show which way it moves a threshold.", "threshold_shift_of_all_cells_V": {"mean": -0.252, "standard_error": 0.083, "cells": 124, "mean_from_the_stack_with_no_layer": 0.008}, "left_out_of_the_mean_because": "the gap was under 0.2 eV", "r2SCAN": {"vacuum_step_hafnia_less_silica_eV": -2.427, "slab_gap_eV": 0.028, "highest_filled_state_shares": {"O": 0.95, "Si": 0.05, "Hf": 0.0, "Mo": 0.0}, "lowest_empty_state_shares": {"O": 0.36, "Si": 0.0, "Hf": 0.04, "Mo": 0.6}, "threshold_shift_V": 0.843, "largest_force_left_eV_per_angstrom": 0.358, "dopants": {"Mo": {"effective_coordination_number": 4.04, "oxygen_bond_angstrom": 1.797, "share_of_its_oxygens_on_Si": 0.12, "share_of_its_oxygens_on_Hf": 0.65}}, "Si_O_Si_bridges": 45, "oxygens_on_one_Si": 6, "O_O_bonds": 0}, "structure_from_the_learned_potentials": {"cell_angstrom": [10.5, 10.5, 31.0], "elements": "O O Si O O O O Si O O O Si O O O Si O Si Si O O O O O O O Si O Si Si O O O Si O O Si O Si O Si O O O O Si O O Si O Si O O O O Si O O Si O O Si Si O O Si Si O Si Si O O O Hf O Hf O Hf Hf Hf Hf Hf O O O O O Hf O O O O O O O Hf O Hf O Hf O Hf O O Hf O Hf O Hf O O O Hf O O O O Hf O O O O O Hf O Hf Hf O O O Hf O Hf O O O O Hf O Hf O O O O O O O O O O O O O Mo Mo O O O O O O O O O O O Mo Mo O Mo Mo Mo O Mo O O", "tags": "01110110011110011111010011011001010100000110011000001100011110110000110111122212122222121112121122212221112212111122212212121121121111112222212111111111111111111111111111111111", "positions_angstrom": [[8.967, 6.445, 8.359], [0.239, 1.495, 12.939], [9.335, 2.194, 13.391], [3.729, 7.874, 11.848], [9.405, 0.626, 8.245], [8.939, 7.236, 12.571], [9.147, 5.092, 10.492], [9.169, 3.607, 6.49], [5.308, 5.463, 5.531], [5.225, 3.494, 13.525], [7.146, 9.237, 12.718], [7.53, 7.802, 12.019], [1.153, 7.745, 11.702], [7.286, 8.563, 8.123], [1.901, 3.538, 7.772], [0.623, 0.127, 12.178], [8.472, 10.35, 10.535], [2.013, 4.265, 9.229], [9.752, 10.246, 9.554], [2.812, 9.373, 9.87], [4.008, 9.13, 7.612], [6.561, 1.463, 10.493], [6.119, 5.39, 7.964], [0.86, 5.498, 9.032], [1.616, 3.359, 10.455], [8.813, 2.549, 10.547], [3.455, 10.267, 8.607], [6.87, 4.14, 11.524], [10.434, 7.855, 12.82], [6.698, 5.622, 6.412], [3.082, 10.198, 5.45], [0.441, 0.225, 10.543], [2.336, 0.606, 7.783], [8.001, 1.263, 11.084], [7.866, 4.524, 6.065], [2.146, 10.064, 12.315], [9.377, 0.523, 6.618], [7.292, 7.122, 6.056], [1.704, 3.716, 6.169], [3.676, 7.601, 5.316], [1.979, 0.696, 6.189], [10.188, 9.461, 12.85], [6.19, 6.949, 12.342], [3.804, 6.419, 7.496], [4.608, 0.813, 9.13], [4.823, 6.746, 11.488], [4.528, 2.766, 11.106], [8.884, 2.026, 6.166], [8.414, 7.812, 9.033], [9.402, 3.874, 8.075], [4.685, 5.792, 8.687], [0.396, 0.261, 6.041], [3.623, 4.73, 9.299], [3.354, 5.169, 15.37], [2.661, 4.949, 5.606], [9.754, 5.168, 8.98], [0.123, 4.007, 5.808], [9.186, 3.726, 12.826], [5.319, 3.913, 11.916], [4.394, 5.242, 11.912], [7.67, 7.717, 10.437], [7.172, 8.71, 6.489], [8.505, 3.928, 11.359], [5.073, 6.796, 9.893], [8.358, 9.813, 6.12], [4.127, 9.036, 5.995], [3.829, 6.07, 5.913], [2.122, 2.226, 5.613], [2.46, 8.763, 11.355], [5.0, 1.301, 10.622], [5.762, 9.239, 5.823], [9.798, 8.689, 9.144], [2.062, 7.327, 20.044], [0.555, 4.612, 18.532], [2.552, 2.008, 19.685], [3.866, 9.486, 24.149], [0.365, 5.604, 25.629], [2.113, 1.649, 25.252], [3.79, 8.483, 20.441], [7.362, 4.242, 24.159], [5.7, 6.028, 21.548], [2.114, 6.901, 25.257], [9.104, 5.652, 23.677], [7.366, 8.049, 25.684], [9.102, 0.401, 23.666], [0.364, 8.047, 25.68], [3.866, 9.784, 22.042], [0.364, 4.238, 24.154], [7.195, 9.732, 21.944], [4.244, 3.43, 18.518], [7.428, 1.905, 21.759], [5.617, 8.371, 23.868], [7.426, 3.689, 18.507], [2.113, 5.651, 23.674], [7.021, 9.542, 18.28], [0.359, 8.595, 20.304], [7.362, 2.796, 25.682], [7.364, 9.487, 24.149], [9.11, 3.125, 23.865], [9.228, 5.921, 21.537], [9.113, 8.371, 23.865], [0.363, 9.486, 24.15], [7.358, 0.354, 25.623], [0.382, 4.689, 22.089], [7.474, 8.52, 20.271], [0.437, 9.812, 22.015], [9.11, 1.651, 25.251], [5.612, 3.125, 23.868], [2.1, 0.707, 21.51], [5.615, 5.653, 23.675], [4.016, 1.965, 21.576], [5.636, 7.434, 20.047], [2.845, 1.956, 17.668], [9.389, 4.643, 19.913], [3.865, 0.352, 25.622], [2.116, 3.122, 23.862], [0.364, 2.795, 25.674], [9.285, 0.809, 21.598], [5.611, 0.402, 23.664], [3.864, 8.046, 25.679], [3.882, 6.976, 21.824], [2.114, 8.372, 23.865], [2.329, 3.321, 13.476], [5.616, 6.9, 25.262], [6.278, 1.69, 19.678], [8.493, 2.738, 16.712], [5.612, 1.647, 25.252], [7.41, 7.044, 21.803], [2.142, 9.827, 20.065], [0.356, 0.354, 25.622], [5.74, 0.663, 21.562], [9.114, 9.886, 20.219], [1.969, 5.945, 21.619], [9.083, 0.84, 17.366], [0.327, 7.182, 21.831], [5.252, 9.983, 19.986], [7.361, 5.605, 25.639], [9.113, 6.902, 25.261], [3.861, 2.794, 25.681], [3.864, 4.238, 24.156], [2.111, 0.399, 23.669], [10.112, 3.236, 17.658], [3.864, 5.604, 25.631], [3.571, 4.446, 22.021], [6.702, 1.622, 17.049], [10.29, 9.54, 15.513], [9.032, 2.099, 19.898], [4.315, 0.48, 17.708], [2.21, 4.567, 19.992], [8.52, 7.463, 16.069], [3.805, 6.388, 18.031], [4.636, 9.031, 14.275], [0.228, 6.997, 14.237], [9.725, 6.353, 15.728], [7.8, 3.287, 20.171], [1.426, 0.792, 17.012], [9.109, 7.365, 19.965], [7.551, 4.507, 21.739], [9.121, 2.173, 14.97], [5.64, 4.808, 16.705], [5.44, 4.238, 20.454], [5.966, 0.832, 14.414], [8.114, 1.343, 12.697], [3.713, 2.434, 15.792], [0.223, 6.124, 17.256], [8.899, 4.799, 15.687], [4.018, 4.925, 17.21], [5.593, 10.071, 13.361], [2.151, 3.915, 17.397], [10.441, 10.233, 17.035], [3.734, 3.451, 20.426], [3.642, 3.608, 14.454], [0.484, 1.803, 21.596], [6.026, 0.511, 18.256], [0.185, 8.929, 18.208], [4.711, 0.21, 11.81]]}, "structure_after_r2SCAN": {"cell_angstrom": [10.5, 10.5, 31.0], "elements": "O O Si O O O O Si O O O Si O O O Si O Si Si O O O O O O O Si O Si Si O O O Si O O Si O Si O Si O O O O Si O O Si O Si O O O O Si O O Si O O Si Si O O Si Si O Si Si O O O Hf O Hf O Hf Hf Hf Hf Hf O O O O O Hf O O O O O O O Hf O Hf O Hf O Hf O O Hf O Hf O Hf O O O Hf O O O O Hf O O O O O Hf O Hf Hf O O O Hf O Hf O O O O Hf O Hf O O O O O O O O O O O O O Mo Mo O O O O O O O O O O O Mo Mo O Mo Mo Mo O Mo O O", "tags": "01110110011110011111010011011001010100000110011000001100011110110000110111122212122222121112121122212221112212111122212212121121121111112222212111111111111111111111111111111111", "positions_angstrom": [[8.967, 6.445, 8.359], [0.392, 1.699, 12.874], [9.509, 2.39, 13.407], [3.688, 7.881, 11.838], [9.405, 0.626, 8.245], [8.95, 7.415, 12.662], [9.154, 5.095, 10.478], [9.169, 3.607, 6.49], [5.308, 5.463, 5.531], [5.447, 3.469, 13.383], [7.077, 9.321, 12.658], [7.518, 7.868, 12.027], [1.088, 7.886, 11.628], [7.286, 8.563, 8.123], [1.901, 3.538, 7.772], [0.673, 0.283, 12.153], [8.487, 10.375, 10.592], [2.013, 4.271, 9.226], [9.742, 10.282, 9.572], [2.802, 9.403, 9.86], [4.008, 9.13, 7.612], [6.491, 1.328, 10.927], [6.119, 5.39, 7.964], [0.86, 5.498, 9.032], [1.626, 3.401, 10.474], [8.699, 2.525, 10.582], [3.455, 10.267, 8.607], [6.805, 4.226, 11.32], [10.439, 8.08, 12.786], [6.698, 5.622, 6.412], [3.082, 10.198, 5.45], [0.444, 0.304, 10.526], [2.336, 0.606, 7.783], [8.022, 1.231, 11.28], [7.866, 4.524, 6.065], [2.144, 10.114, 12.317], [9.377, 0.523, 6.618], [7.292, 7.122, 6.056], [1.704, 3.716, 6.169], [3.676, 7.601, 5.316], [1.979, 0.696, 6.189], [10.195, 9.674, 12.879], [6.182, 6.996, 12.347], [3.804, 6.419, 7.496], [4.608, 0.813, 9.13], [4.806, 6.763, 11.501], [4.476, 2.773, 11.027], [8.884, 2.026, 6.166], [8.414, 7.812, 9.033], [9.402, 3.874, 8.075], [4.685, 5.792, 8.687], [0.396, 0.261, 6.041], [3.629, 4.73, 9.303], [4.248, 5.553, 15.347], [2.661, 4.949, 5.606], [9.754, 5.168, 8.98], [0.123, 4.007, 5.808], [9.102, 3.844, 12.774], [5.294, 3.925, 11.794], [4.378, 5.256, 11.956], [7.699, 7.705, 10.457], [7.172, 8.71, 6.489], [8.431, 3.953, 11.298], [5.069, 6.788, 9.909], [8.358, 9.813, 6.12], [4.127, 9.036, 5.995], [3.829, 6.07, 5.913], [2.122, 2.226, 5.613], [2.451, 8.825, 11.343], [4.933, 1.266, 10.66], [5.762, 9.239, 5.823], [9.776, 8.717, 9.176], [3.12, 8.211, 20.187], [1.507, 5.266, 18.563], [3.454, 2.881, 19.907], [4.895, 10.451, 24.302], [1.394, 6.57, 25.782], [3.142, 2.615, 25.406], [4.811, 9.379, 20.641], [8.391, 5.207, 24.312], [6.659, 6.874, 21.672], [3.144, 7.867, 25.41], [10.134, 6.617, 23.831], [8.396, 9.015, 25.837], [10.131, 1.367, 23.819], [1.393, 9.013, 25.833], [4.865, 10.748, 22.2], [1.393, 5.204, 24.308], [8.284, 10.686, 22.134], [5.234, 4.091, 18.632], [8.443, 2.84, 21.903], [6.646, 9.337, 24.022], [8.436, 4.456, 18.6], [3.142, 6.616, 23.827], [8.009, 10.309, 18.443], [1.367, 9.47, 20.45], [8.391, 3.762, 25.835], [8.393, 10.453, 24.303], [10.14, 4.091, 24.019], [10.227, 6.802, 21.667], [10.142, 9.337, 24.019], [1.392, 10.452, 24.304], [8.388, 1.32, 25.777], [1.405, 5.606, 22.229], [8.449, 9.393, 20.477], [1.446, 10.716, 22.165], [10.139, 2.616, 25.405], [6.641, 4.09, 24.021], [3.089, 1.623, 21.667], [6.644, 6.619, 23.829], [5.05, 2.88, 21.692], [6.599, 8.253, 20.185], [3.759, 2.557, 17.951], [10.379, 5.448, 20.049], [4.895, 1.317, 25.776], [3.145, 4.088, 24.016], [1.393, 3.76, 25.828], [10.273, 1.679, 21.74], [6.64, 1.368, 23.817], [4.894, 9.012, 25.833], [4.886, 7.944, 22.039], [3.143, 9.337, 24.018], [2.651, 3.434, 14.201], [6.645, 7.866, 25.415], [7.283, 2.482, 19.814], [9.352, 3.341, 16.781], [6.641, 2.613, 25.406], [8.386, 7.937, 21.961], [3.138, 10.727, 20.211], [1.385, 1.32, 25.775], [6.77, 1.597, 21.738], [10.131, 10.735, 20.359], [3.008, 6.832, 21.744], [10.085, 1.473, 17.415], [1.346, 8.071, 21.949], [6.414, 10.752, 20.266], [8.39, 6.57, 25.793], [10.142, 7.868, 25.415], [4.89, 3.76, 25.835], [4.893, 5.204, 24.31], [3.14, 1.365, 23.823], [11.012, 3.926, 17.711], [4.893, 6.57, 25.784], [4.706, 5.428, 22.143], [7.586, 2.305, 17.167], [11.248, 10.053, 15.608], [10.015, 2.919, 20.011], [5.249, 1.103, 18.058], [3.232, 5.432, 20.12], [9.137, 7.962, 16.364], [4.869, 6.927, 17.907], [4.609, 8.992, 14.252], [0.464, 7.376, 14.213], [10.315, 6.878, 15.881], [8.831, 4.163, 20.277], [2.407, 1.43, 17.082], [10.097, 8.218, 20.13], [8.533, 5.412, 21.855], [9.562, 2.615, 14.992], [6.642, 5.296, 16.624], [6.441, 5.174, 20.451], [5.824, 0.872, 14.338], [8.324, 1.378, 12.872], [4.735, 2.997, 16.134], [1.039, 6.698, 17.242], [9.543, 5.297, 15.843], [5.042, 5.424, 17.17], [5.48, 10.08, 13.31], [3.084, 4.499, 17.544], [11.429, 10.855, 17.085], [4.751, 4.348, 20.526], [4.209, 3.857, 14.664], [1.452, 2.7, 21.781], [6.993, 1.252, 18.463], [1.196, 9.635, 18.339], [4.5, 0.173, 11.802]]}, "run_times": ["melt and quench of 2 cells with the learned potential PET-MAD, 64 runs (176 atoms): 2,245 to 7,920 s each on 4 vCPUs (AMD EPYC, Intel Xeon).", "r²SCAN relaxation, 128 runs (176 atoms): 134 to 1,519 s each on 16 vCPUs (AMD EPYC, Intel Xeon).", "HSE06 single point, 4 runs (176 atoms): 613 to 1,022 s each on 16 vCPUs (AMD EPYC, Intel Xeon)."]}